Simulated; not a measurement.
{"formula": "Ca2PtGe3", "space_group": "P6/mmm", "property": "core-level binding energy in X-ray photoemission", "of": {"line": "Pt 4f7/2"}, "method": {"name": "HSE06 without the valence electrons' spin–orbit coupling, with a core electron lifted to the Fermi level on one atom in a supercell of 48 atoms, and the valence electrons relaxed (ΔSCF)", "program": "dft", "known_error": "In our tests without moments, this calculation in HSE06 put 15 measured lines of elements past Ti too low by 0.4 to 2.8 eV, so only differences between one element's crystals should be set against measurements."}, "notes": ["The energies are the calculation's own, with no measured line to set their scale. In the supercell, the DFT code's search for a lower state of the electrons was off. Satellites, vibrations and surfaces are left out."], "structure": {"cell": {"a": 8.456, "c": 4.23}, "sites": [["Ca", "1a", 0, 0, 0], ["Ca", "3f", 0.5, 0, 0], ["Pt", "2d", "1/3", "2/3", 0.5], ["Ge", "6m", 0.1672, 0.3344, 0.5]], "relaxed_in": "r²SCAN", "starting_structure": "a calculated one from the Open Quantum Materials Database"}, "values": {"binding_energy_from_the_fermi_level_eV": 70.49, "counted_from": "the Fermi level"}, "ground_state": {"method": "r²SCAN", "program": "dft", "energy_above_hull_meV_per_atom": 0, "magnetic_order": "none"}, "notes_on_the_results": {"notes": ["The same calculation in plain r²SCAN gives 71.61 eV. Part of that difference is the core's own, and alike in all of the element's crystals."]}, "run_times": {"this_property": ["HSE06 single point (12 atoms, 128 k-points): 45 s on 16 vCPUs (AMD EPYC).", "HSE06 ΔSCF core-level binding energy from a ground state and a spin-polarised core-hole run (48 atoms, 30 k-points): 80 min on 32 vCPUs (Intel Xeon).", "r²SCAN single point (12 atoms, 120 k-points): 15 s on 16 vCPUs (AMD EPYC).", "r²SCAN ΔSCF core-level binding energy from a ground state and a spin-polarised core-hole run (48 atoms, 30 k-points): 5.3 min on 16 vCPUs (AMD EPYC).", "Together these used 45 vCPU-hours."]}}